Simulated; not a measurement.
{"formula": "KMg2ReN4", "space_group": "Pmn2_1", "property": "refractive index and optical absorption", "method": {"name": "r²SCAN by independent particles, moved to HSE06's gap, without excitons, local fields, phonons or spin–orbit coupling", "program": "dft", "known_error": "In our tests on 54 crystals with direct gaps over 1.2 eV, it missed the refractive index measured below the gap by 3% on average, while Abbe numbers were about a quarter too high, and absorption near the edge was often only half the measured."}, "notes": ["If p, d or f levels of Re form a band edge, spin–orbit coupling mixes them, which can brighten a weak or forbidden transition, though not one that parity forbids.", "The onsets share the error of HSE06's gap. In our tests on 150 semiconductors to which it gave 1 to 4 eV, HSE06 missed the measured gap by 0.3 eV on average, and was up to about 1 eV too narrow in ionic ones.", "Coordinates of k are in the reciprocal axes of the conventional cell.", "The remaining notes are on the crystal's structure and ground state.", "The gap in r²SCAN is typically 20 to 30% too narrow, by our tests."], "structure": {"cell": {"a": 7.554, "b": 5.6, "c": 5.539}, "sites": [["K", "2a", 0, 0.192, 0], ["Mg", "4b", 0.2457, 0.3236, 0.4916], ["Re", "2a", 0, 0.7972, 0.4852], ["N", "2a", 0, 0.1231, 0.5186], ["N", "2a", 0, 0.7284, 0.164], ["N", "4b", 0.1904, 0.6632, 0.6266]], "relaxed_in": "r²SCAN", "starting_structure": "a calculated one from the Alexandria database"}, "values": {"refractive_index_at_long_wavelengths": 2.21, "electronic_permittivity": 4.88, "refractive_index_at_589_nm": 2.31, "refractive_index_at_589_nm_by_polarisation": {"along a": 2.29, "along b": 2.32, "along c": 2.32}, "birefringence_at_long_wavelengths": 0.029, "birefringence_at_589_nm": 0.034, "abbe_number": 16, "onset_of_direct_absorption_at_1_per_μm_eV": 3.76, "onset_above_band_gap_eV": 0.24, "onset_of_direct_absorption_at_10_per_μm_eV": 3.89, "direct_absorption_at_589_nm_per_μm": 0, "efficiency_of_an_ideal_solar_cell_0.5_μm_thick_by_direct_absorption_percent": 0.3}, "ground_state": {"method": "r²SCAN", "program": "dft", "energy_above_hull_meV_per_atom": 0, "magnetic_order": "none"}, "notes_on_the_results": {"notes": ["Every transition is moved up by 0.75 eV, which makes the least direct gap 3.76 eV, as in HSE06. The band gap in HSE06 is 3.52 eV, and without phonons nothing is absorbed between the two.", "The transition across r²SCAN's least direct gap, at the zone-boundary point k = (0.5, 0.5, 0.5), is weak: its Kane energy 2|p|²/m is 0.44 eV, as a mean over polarisations (0.29 along a, 0.89 along b and 0.14 along c). Several states lie at each end, and the Kane energy is summed over those at one end. The first transition at that point whose mean Kane energy is 1 eV or more lies 0.62 eV higher.", "The polarisations' onsets lie close together: their spread, from where one reaches 1 per μm to where all do, is 0.01 eV.", "Up to 11 eV, the mean ε₂, smoothed by 0.1 eV, has peaks of 6.5 at 4.8 eV, 4.8 at 6.0 eV, 5.8 at 7.9 eV and 6.4 at 8.8 eV."]}, "run_times": {"this_property": ["HSE06 single point with band energies (16 atoms, 54 k-points, bands at 7 k-points): 36 s on 16 vCPUs (Intel Xeon).", "r²SCAN single point with independent-particle optics (16 atoms, 72 k-points, 36-point k-mesh for the optics, 124 bands, k·p interpolation between the k-points): 67 s on 4 vCPUs (Intel Xeon).", "r²SCAN single point with independent-particle optics (16 atoms, 72 k-points, 1 k-point for the optics, 36 empty bands): 35 s on 4 vCPUs (Intel Xeon).", "Together these used 16 vCPU-minutes."]}}